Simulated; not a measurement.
{"formula": "Sn3Ir2Te3", "space_group": "R-3", "property": "effective masses", "method": {"name": "r²SCAN+rVV10 without spin–orbit coupling or phonons, as the bare bands' conductivity masses, averaged over each edge's carriers at 300 K", "program": "The DFT code and BoltzTraP2 26.3.1", "known_error": "In our tests against HSE06 with spin–orbit coupling, r²SCAN's mean masses were 8% off for the electrons of 12 semiconductors and 13% off for the holes of nine, which were mostly too light."}, "notes": ["A carrier's mass is the harmonic mean over directions.", "The distance to the next band is the least at one k-point, among the states within 0.1 eV of the edge.", "The remaining notes are on the crystal's structure and ground state.", "Without spin–orbit coupling, a narrow gap in r²SCAN+rVV10 of a compound of Sb, Te, Hg or Tl can be too wide as well as too narrow."], "structure": {"cell": {"a": 13.238, "c": 16.242}, "sites": [["Sn", "18f", 0.0017, 0.1644, 0.3393], ["Sn", "18f", 0.0555, 0.7854, 0.9449], ["Ir", "6c", 0, 0, 0.2499], ["Ir", "18f", 0.0008, 0.5003, 0.7517], ["Te", "18f", 0.0163, 0.1797, 0.834], ["Te", "18f", 0.053, 0.6016, 0.1016]], "relaxed_in": "r²SCAN+rVV10", "starting_structure": "a calculated one from the Materials Project"}, "values": {"electron_mass_mₑ": 0.34, "electron_masses_by_direction_mₑ": {"in the ab plane": 0.37, "along c": 0.3}, "electron_density_of_states_mass_mₑ": 0.58, "effective_density_of_conduction_states_at_300_K_per_cm3": 1.1e+19, "conduction_bottom_at": "Γ", "distance_to_the_next_conduction_band_eV": 0.0, "hole_mass_mₑ": 0.14, "hole_density_of_states_mass_mₑ": 0.13, "effective_density_of_valence_states_at_300_K_per_cm3": 1.1e+18, "valence_top_at": "Γ", "distance_to_the_next_valence_band_eV": 0.77}, "ground_state": {"method": "r²SCAN+rVV10", "program": "dft", "energy_above_hull_meV_per_atom": 0, "magnetic_order": "none"}, "notes_on_the_results": {"notes": ["Two bands meet at the conduction bottom."]}, "run_times": {"this_property": ["r²SCAN+rVV10 single point with band energies, 6 runs (32 atoms, 32 k-points): from 22 s (bands at 15 k-points) to 4.9 min (bands at 320 k-points) on 16 vCPUs, summing to 13 min.", "BoltzTraP2, band interpolation and Boltzmann transport (32 atoms, 6 bands, 644 irreducible k-points): 9 s on 4 vCPUs (AMD EPYC).", "Together these used 3.6 vCPU-hours."]}}